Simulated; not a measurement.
{"formula": "Sr2P2S6", "space_group": "P2_1/c", "property": "point defect", "of": {"defect": "P vacancy"}, "method": {"name": "r²SCAN supercell at one k-point, searched from several starting structures in PBEsol, corrected for its size, and set against HSE06's band edges", "program": "VASP 6.6.1, with our DFT code for the band edges and the permittivity, and pydefect 0.10.1 for the correction", "known_error": "This sort of defect wasn't checked systematically, but donors' levels deeper than 0.1 eV were 0.4 eV from measured ones on average, and anion vacancies' 0.6 eV; formation energies were 0.5 eV off for Schottky and Frenkel pairs, nearly all in halides, and a like calculation of neutral oxygen vacancies was 0.8 eV off."}, "notes": ["Charges from +3 to −3 were calculated, in a supercell of 60 atoms whose images lie 10.2 Å apart. There, at one mean-value k-point, away from Γ, VASP relaxed 23 defect structures with PBEsol, and then, with r²SCAN, the best at each charge that the defect held. A relaxation stops, often at its first step in the second functional, once it is predicted to gain under 4 meV more in the first or 8 meV in the second, and that gain is counted. One that runs out of steps may have up to 50 meV left. The size correction (after Kumagai and Oba) uses a static permittivity of 7.9 to 8.9 by axis.", "The remaining notes are on the crystal's structure and ground state.", "The gap in r²SCAN is typically 20 to 30% too narrow, by our tests."], "caution": "Some of these results are doubtful; see the notes after them.", "values": {"host_band_gap_eV": 4.27, "stable_charges": [1, -1], "further_charges_may_be_stable": true, "transition_levels": [{"charges": "+1/-1", "above_valence_band_eV": 2.23, "below_conduction_band_eV": 2.04}], "formation_energy_with_fermi_level_at_valence_band_top_eV": {"+3": 0.07, "+2": 0.06, "+1": -0.41, "0": 2.02, "-1": 4.04}, "formation_energy_with_fermi_level_in_mid_gap_eV": 1.72, "growth_for_these_energies": {"favours_the_defect": "most", "chemical_potentials_from_elements_at_0_K_eV": {"P": -1.33}, "in_equilibrium_with": ["elemental S", "solid Sr₃P₂S₈ (structure by analogy)"]}, "opposite_growth": {"chemical_potentials_from_elements_at_0_K_eV": {"P": 0.0}, "in_equilibrium_with": ["elemental P"], "adds_to_formation_energy_eV": 1.33}, "capture_of_a_carrier": {"charge_before": 0, "captures": "electron", "zero_phonon_line_eV": 2.25, "relaxation_energy_eV": 1.33, "mean_phonon_energy_meV": 22, "huang_rhys_factor": null, "classical_barrier_to_nonradiative_capture_eV": 0.16, "emission_peak_if_radiative_eV": 0.93, "emission_width_at_300_K_eV": 0.64}}, "structure": {"cell": {"a": 6.717, "b": 7.632, "c": 11.436, "beta": 124.27}, "sites": [["Sr", "4e", 0.2092, 0.1132, 0.2493], ["P", "4e", 0.1285, 0.6071, 0.0655], ["S", "4e", 0.0894, 0.2025, 0.9415], ["S", "4e", 0.2794, 0.688, 0.9633], ["S", "4e", 0.3602, 0.5037, 0.2589]], "relaxed_in": "r²SCAN", "starting_structure": "a calculated one from the Materials Project"}, "ground_state": {"method": "r²SCAN", "program": "our DFT code", "energy_above_hull_meV_per_atom": 0, "magnetic_order": "none"}, "notes_on_the_results": {"notes": ["Aligned by the mean electrostatic potential, HSE06's valence-band top lies 0.44 eV below r²SCAN's, and its conduction-band bottom 0.26 eV above r²SCAN's, whose gap is 3.57 eV with the supercell's settings. Unless it is said below, a deep level stays put while those edges move, so its depth changes by that edge's shift.", "The level (+1/−1) takes more than one electron at once (negative U), and there the charge 0 lies 0.21 eV higher.", "At a charge of +1, one S atom nearby moves 1.9 Å, into the empty site, and then has 2 S at 2.02 Å and 1 P at 2.29 Å. At a charge of −1, one S atom nearby moves 1.0 Å, and then has 1 S at 2.10 Å, while 3 other S atoms move 0.6 to 0.9 Å, and 4 atoms have between them formed 1 P–S bond of 2.08 Å and 1 S–S bond of 2.10 Å. At a charge of −3, its 3 nearest S (at first 2.03 Å away) move by up to 0.5 Å outwards and 0.5 Å inwards, and its nearest P (at first 2.23 Å away) moves about 0.1 Å inwards, and one P and one S have formed a bond of 2.07 Å.", "At a charge of +3 it or the atoms near it can rearrange, but the best such structure that was found misses being stable by 0.48 eV where it comes nearest: one S atom nearby moves 1.6 Å, into the empty site, and then has 2 S at 1.96 to 2.28 Å and 1 P at 2.27 Å, while 2 other S atoms move 1.2 Å, and 5 atoms have between them formed 3 S–S bonds of 1.96 to 2.28 Å and 1 P–S bond of 2.27 Å.", "At a charge of 0 the defect can capture an electron from the conduction-band bottom, which frees 2.25 eV. The atoms then move, by 15.5 amu^½ Å in mass-weighted distance, and give 1.33 eV to phonons, so the emission peaks at 0.93 eV. Of that relaxation, 0.16 eV is the correction for the cell's size, mostly for the ions' polarisation beyond it. The motion and its forces are only those within the cell. By the forces that set off that motion, the phonons' mean energy is 22 meV, and so the Huang–Rhys factor is 61. That makes the band 0.40 eV wide at half its height in the cold, and 0.64 eV at 300 K. The two states' parabolas cross 0.16 eV up, which is the classical barrier to capture without light. Any error in HSE06's gap passes into these energies. This capture is at the level (0/−1), 2.02 eV above the valence-band top and 2.25 eV below the conduction-band bottom. That isn't among the levels above, since the state at a charge of 0 misses being stable by 0.21 eV where it comes nearest. In that state, with one unpaired electron and 65% of the atoms' spin on one S, one S atom nearby moves 1.7 Å, into the empty site, and then has 1 S at 2.03 Å and 1 P at 2.18 Å. Stiff modes rule the phonons' mean energy, and far softer ones the atoms' motion, so that Huang–Rhys factor can't be trusted. The electron is taken from its band's edge, though by this method it first traps itself in this crystal, by 0.61 eV, which would lower the zero-phonon line by as much. In our tests in GaN, this method's emission peaks were 0.15 to 0.9 eV too low.", "At a charge of −3, but for the move of the conduction-band bottom to HSE06's, electrons are bound hardly more deeply than in the perfect crystal, if at all, and may lie on the host. So that charge isn't counted. Whether a charge more negative than −1 is stable isn't known, since that turns on an energy that this method can't give.", "These numbers aren't settled, and are only for information. With the Fermi level at the valence-band top, the formation energy came out at 7.50 eV at a charge of −2 and 10.56 eV at −3. Counted from the valence-band top, the runs put the level (−1/−3) at 3.26 eV.", "With the Fermi level less than 0.41 eV above the valence-band top, or less than 0.23 eV below the conduction-band bottom, its energy is below zero, so it would form until it had pushed the Fermi level back.", "At a charge of +1 it has in effect become S on P's site beside a vacancy of S. No barrier to that change was calculated, so a plain vacancy may persist, with other levels. Only the nearest neighbours are listed, so longer bonds may be left out. HSE06 often makes so wide a gap too narrow, by a few tenths of an eV or, in the widest, by over 2 eV, so levels may lie further from one edge or both than is given, and one just inside the true gap may be missed. The edges' error also passes into the formation energies of charged states, and of those with a shallow or localised carrier."]}, "run_times": {"this_property": ["Our DFT code, r²SCAN single point (20 atoms, 24 k-points): 18 s on 4 vCPUs (Intel Xeon Platinum 8259CL).", "Our DFT code, HSE06 single point with band energies (20 atoms, 12 k-points, bands at 1 k-point): 78 s on 16 vCPUs (AMD EPYC).", "Our DFT code, r²SCAN single point with band energies (20 atoms, 36 k-points, bands at 4 k-points): 17 s on 4 vCPUs (AMD EPYC).", "Our DFT code, r²SCAN DFPT Γ-point phonons, permittivity and Born charges with their ground state (20 atoms, 24 k-points, further k-points of its own for the field's response): 48 s on 16 vCPUs (AMD EPYC).", "pydefect, finite-size charge corrections, 28 runs: 2 to 3 s each on 4 vCPUs, summing to 71 s.", "Its runs, timed or not, include those on the perfect crystal, and any on an element, but not those behind its hull of competing phases."]}}